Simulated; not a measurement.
{"formula": "LiLa4CuO8", "space_group": "Cmmm", "property": "refractive index and optical absorption", "method": {"name": "r²SCAN by independent particles, moved to HSE06's gap, without excitons, local fields, phonons or spin–orbit coupling", "program": "dft"}, "notes": ["The onsets share the error of HSE06's gap. In our one test on a compound with trivalent Cu, Ag or Au, the mixed-valent AgO, HSE06's gap was a few tenths of an eV narrower than the measured one, though it often overstates other metals' gaps between d levels.", "Coordinates of k are in the reciprocal axes of the conventional cell.", "The remaining notes are on the crystal's structure and ground state.", "In our tests on oxides and fluorides of Cu or Ag that is beyond divalent, the gap in r²SCAN was typically 45 to 65% narrower than HSE06's, which may itself be too wide."], "caution": "Some of these results are doubtful; see the notes after them.", "values": {"refractive_index_at_long_wavelengths": 2.15, "electronic_permittivity": 4.62, "refractive_index_at_589_nm": 2.22, "refractive_index_at_589_nm_by_polarisation": {"along a": 2.26, "along b": 2.13, "along c": 2.27}, "birefringence_at_long_wavelengths": 0.095, "birefringence_at_589_nm": 0.133, "abbe_number": 19, "onset_of_direct_absorption_at_1_per_μm_eV": 2.91, "onset_above_band_gap_eV": 0.27, "onset_of_direct_absorption_at_10_per_μm_eV": 3.8, "direct_absorption_at_589_nm_per_μm": 0, "efficiency_of_an_ideal_solar_cell_0.5_μm_thick_by_direct_absorption_percent": 4.6}, "structure": {"cell": {"a": 5.267, "b": 13.195, "c": 5.259}, "sites": [["Li", "2a", 0, 0, 0], ["La", "4i", 0, 0.3609, 0], ["La", "4j", 0, 0.1377, 0.5], ["Cu", "2c", 0.5, 0, 0.5], ["O", "4i", 0, 0.1785, 0], ["O", "4j", 0, 0.3149, 0.5], ["O", "8o", 0.2578, 0, 0.2561]], "relaxed_in": "r²SCAN", "starting_structure": "a measured one from the Crystallography Open Database"}, "ground_state": {"method": "r²SCAN", "program": "dft", "energy_above_hull_meV_per_atom": 0, "magnetic_order": "none"}, "notes_on_the_results": {"notes": ["The shift to HSE06's gap, of 1.51 eV, is probably set by d or f levels. It would then be false for the other transitions, and this spectrum far from the real one.", "Every transition is moved up by 1.51 eV, which makes the least direct gap 2.77 eV, as in HSE06. The band gap in HSE06 is 2.64 eV, and without phonons nothing is absorbed between the two.", "The transition across r²SCAN's least direct gap, at a point near k = (0.39, 1, 0.5), is forbidden or nearly so: its Kane energy 2|p|²/m is under 0.01 eV. No transition at that point up to 3.0 eV higher has a mean Kane energy of 1 eV.", "The polarisations' onsets lie close together: their spread, from where one reaches 1 per μm to where all do, is 0.03 eV.", "Up to 10 eV, the mean ε₂, smoothed, has peaks of 3.6 at 4.1 eV, 1.1 at 5.2 eV, 2.5 at 6.2 eV and 4.7 at 7.7 eV.", "Sunlight (AM1.5G) offers 4.6 mA/cm² above the band gap of 2.64 eV, of which a film 500 nm thick on a mirror, with no reflection at its front, absorbs 2.1 by direct transitions. With only the radiative loss of a perfect absorber with that gap, a film's efficiency would be 4.6%. That is as uncertain as the absorption near the edge.", "The shift exceeds the gap that it corrects, so the strength of the absorption near the edge is uncertain. r²SCAN misplaces the f levels of La, so the transitions from or to them are unreliable.", "If this gap lies between the filled and the empty d levels of Cu, HSE06 may overstate it, since in pyrite it sets such levels over 1 eV farther apart than GW does (Zhang and Jiang, 2021, Front. Chem. 9, 747972). The onsets would then be too high, and the index too low.", "In hindsight, the test on AgO probably shows no error of HSE06's.", "The remaining notes are on the crystal's structure and ground state.", "Learned potentials relaxed some other structures of this formula and put them higher, and DFT didn't calculate them, so one may still be lower."], "on_the_method": {"known_error": "In our test on pyrite, in which so large a shift was set by d levels, this method put the edge of absorption over 1 eV too high."}}, "run_times": {"this_property": ["HSE06 single point with band energies (14 atoms, 90 k-points, bands at 6 k-points): 23 s on 16 vCPUs (AMD EPYC).", "r²SCAN single point with independent-particle optics, 2 runs (14 atoms, 120 k-points): 22 s (1 k-point for the optics, 67 empty bands) and 6.1 min (89 empty bands) on 4 vCPUs (AMD EPYC).", "Together these used 32 vCPU-minutes."]}}